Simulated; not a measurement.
{"step": "CH3NC* → CH2NC* + H*", "face": "Rh(111)", "about": "Part of a network of reactions for the thermal atomic layer deposition of Rh on itself. The slab was cut from the crystal at rev-vdW-DF2's lattice (a = 3.811 Å), and is 6.6 Å thick, with its lowest 50% of atoms held. In rev-vdW-DF2's tests of this slab with Cl, CO and an adatom, a finer k-mesh than the energies' moved an energy of adsorption by up to 0.01 eV (0.6%), a wider cell (where the site was the same) by 0.04 eV (2.1%), and more held layers by 0.06 eV (3.0%), where the percentages are of those energies' mean size. The clean slab has no moment in rev-vdW-DF2, but r²SCAN+rVV10 has a magnetic state that is 3 meV an atom lower, which isn't used.", "method": "Plane-wave PAW DFT in our DFT code. rev-vdW-DF2 made the structures and vibrations, from starts that learned potentials proposed, and r²SCAN+rVV10, optB88-vdW and RPBE are single points on those structures. optB88-vdW is close kin to rev-vdW-DF2, so their agreement shows little, and RPBE has no dispersion, so it binds large fragments too weakly. A star marks what is adsorbed. Each fragment is alone in its cell on a clean face, where a film that grows is crowded and rough. Energies are electronic, with no zero-point energy unless they say so. The slab is Rh64, with its lowest 32 atoms held, in a cell of 1.01 nm² by 25 Å, with a dipole correction. Its k-mesh is 2×2 shifted for structures and 3×3 shifted for energies, which are extrapolated from a Gaussian smearing of 0.2 eV. Each energy had a search for lower electronic states. rev-vdW-DF2's also tested for a magnet, and the other methods have spin only where it found one. Wavenumbers are with the slab held still, so by the reduced mass the stretch of a bond to one of its atoms is too low, by up to about half where that atom is much the lighter. Reactants and products are each at their lowest found, and apart, from runs that aren't among those timed here. Atoms count as bonded within 1.22 times the sum of their covalent radii plus 0.1 Å, and hollows of different stacking aren't told apart.", "search": "The learned potential PET-MAD began 18 scans and 40 guesses with the bonds half made, and refined the lowest, which it also tried at 24 other places. Another learned potential climbed from 32 copies of the lowest tops. DFT tried 2 of the lowest paths, and a lower one may exist. Moves between sites and conformers are taken to be faster than the step. One calculator jumped between all these structures, which is the likely cause of any warning on its trajectory's energy.", "known_errors": ["Against 15 barriers of small molecules on Ru, Rh, Ir and NiAl, derived from measurements (three are those of functionals that match molecular beams, one of them RPBE), the mean absolute error was 0.41 eV (46% of the mean size) in rev-vdW-DF2, 0.50 (55%) in r²SCAN+rVV10, 0.35 (39%) in optB88-vdW and 0.16 (18%) in RPBE. On average rev-vdW-DF2 put the 7 from the gas 0.56 eV (77%) too low, the 5 splittings on the surface 0.29 eV (31%) too low and the 3 recombinations 0.28 eV (22%) too high. In rev-vdW-DF2, 29 differences between them of over 0.2 eV (0.87 on average) were 58% off, and 86% had the right sign. So rev-vdW-DF2 missed our pass mark (0.2 eV and 25%, with differences under 50% off and 85% right in sign). RPBE met it. Trends between faces are barely tested. No measured case had a halogen, a precursor or a large ligand, or was on Mo or a silicide.", "A random 162 steps were searched again on PET-MAD alone, about three times as hard and from another seed. In rev-vdW-DF2 its top was over 0.1 eV lower (about 14% of a typical barrier) in 24, and that much higher in 11. Only 10 of the lower ones were converged saddles that lead to the products, and those were at most 0.5 eV lower.", "As a test of the program alone, VASP made r²SCAN+rVV10 single points on the same structures for 1099 steps of smaller fragments without spin. Its barriers differed from our DFT code's by a mean 0.004 eV (0.6% of their mean size), and by at most 0.03."], "outcome": "The top is a saddle that was converged on DFT's forces, with a negative curvature along its mode. DFT relaxations from its two sides gave the structures before and after it. Those could stop at 0.05 eV/Å, so either may be a shelf and no true minimum.", "top_above_the_reactants_eV": {"rev-vdW-DF2": 0.88, "r²SCAN+rVV10": 0.76, "optB88-vdW": 1.01, "RPBE": 1.26, "range": "0.50 eV, 51% of their mean size (0.25 eV without RPBE)"}, "reaction_energy_eV": {"rev-vdW-DF2": 0.18, "r²SCAN+rVV10": 0.13, "optB88-vdW": 0.24, "RPBE": 0.29, "range": "0.16 eV, 76% of their mean size (0.11 eV without RPBE)", "signs": "agree"}, "rates": {"about": "By transition-state theory, at kT/h over the highest in free energy of the top and the two sides, with no tunnelling, diffusion or count of equivalent paths. Where two fragments meet, a constant is per site, and is to be multiplied by both coverages. The adsorbate's atoms vibrate harmonically on a rigid slab, with imaginary modes and those under 50 cm⁻¹ raised to that, which understates the entropy of what is loosely bound.", "°C": [200, 300, 400], "forward": {"rev-vdW-DF2_zero_point_change_to_the_top_eV": -0.14, "rev-vdW-DF2_prefactor_over_the_top_at_300_°C_per_s": "1.2e+11", "log10_rate_constant_per_s": {"rev-vdW-DF2": [3.3, 4.6, 5.6], "r²SCAN+rVV10": [4.5, 5.6, 6.4], "optB88-vdW": [1.9, 3.5, 4.6], "RPBE": [-0.8, 1.2, 2.7], "range": [5.3, 4.4, 3.7], "range_without_RPBE": [2.6, 2.1, 1.8]}}, "backward": {"rev-vdW-DF2_zero_point_change_to_the_top_eV": -0.01, "rev-vdW-DF2_prefactor_over_the_top_at_300_°C_per_s": "1.2e+12", "log10_rate_constant_per_s": {"rev-vdW-DF2": [4.7, 6.0, 7.0], "r²SCAN+rVV10": [5.5, 6.6, 7.5], "optB88-vdW": [4.0, 5.4, 6.4], "RPBE": [1.8, 3.6, 4.9], "range": [3.7, 3.0, 2.6], "range_without_RPBE": [1.5, 1.2, 1.1]}}}, "in_rev-vdW-DF2": {"apart": {"CH3NC*": "C to 3 Rh", "CH2NC*": "C to 3 Rh", "H*": "H to 3 Rh"}, "along_the_path": {"before": {"eV_against_the_top_on_the_structures_mesh": -0.83, "parting_C3–H4_Å": 1.1, "bonded": "C to 3 Rh; N to 1 Rh"}, "top": {"eV_against_the_top_on_the_structures_mesh": 0.0, "parting_C3–H4_Å": 1.55, "bonded": "C to 3 Rh; N to 1 Rh; C to 1 Rh; H to 1 Rh"}, "after": {"eV_against_the_top_on_the_structures_mesh": -0.67, "parting_C3–H4_Å": 2.63, "bonded": "C to 3 Rh; N to 1 Rh; C to 1 Rh; H to 3 Rh"}}, "at_the_top": {"bonds_to_the_slab_Å": {"C1–Rh(s)": [1.97, 2.0, 2.08], "N2–Rh(s)": [2.17], "C3–Rh(s)": [2.33], "H4–Rh(s)": [1.64]}, "own_bonds_Å": {"C1–N2": 1.32, "N2–C3": 1.43, "C3–H5": 1.1, "C3–H6": 1.09}, "bader_charge_e": -0.39, "bader_charges_e": {"C1": 0.25, "N2": -1.04, "C3": 0.26, "H4": 0.01, "H5": 0.07, "H6": 0.07}, "work_function_eV": {"clean": 5.43, "with_it": 5.07}, "d_band_centre_of_the_bonded_atoms_when_clean_eV": -1.77, "largest_move_of_a_slab_atom_Å": 0.17, "wavenumbers_cm-1": "906i 160 206 292 305 326 440 480 548 768 945 1067 1126 1304 1401 1792 2941 3055", "structure_Å": "C1 0.00 0.00 1.26; N2 -0.72 -0.80 2.03; C3 -0.27 -2.12 2.33; H4 0.87 -2.73 1.46; H5 0.56 -2.11 3.05; H6 -1.08 -2.77 2.68; Rh(s) -1.53 -0.69 0.02; Rh(s) -0.11 1.66 0.15; Rh(s) 1.36 -0.69 0.01; Rh(s) -0.11 -3.00 0.17"}}, "run_times": ["a search for a fragment's poses with the learned potential PET-MAD (70 atoms): 338 s on 16 vCPUs (AMD EPYC).", "a search for a step's saddles with the learned potential PET-MAD (70 atoms): 666 s on 16 vCPUs (AMD EPYC).", "rev-vdW-DF2 search for a saddle and its ends in our DFT code, with the learned potential PET-MAD choosing the steps (70 atoms): 663 s on 16 vCPUs (AMD EPYC).", "rev-vdW-DF2 relaxation of a slab in our DFT code (64 atoms): 27 s on 16 vCPUs (AMD EPYC).", "rev-vdW-DF2 single point on a slab in our DFT code, with a search for lower electronic states, 3 runs (64 to 70 atoms): 18 to 477 s each on 16 vCPUs (AMD EPYC).", "r²SCAN+rVV10 single point on a slab in our DFT code, with a search for lower electronic states, 2 runs (64 to 70 atoms): 101 to 294 s each on 16 vCPUs (AMD EPYC).", "optB88-vdW single point on a slab in our DFT code, with a search for lower electronic states, 2 runs (64 to 70 atoms): 40 to 82 s each on 16 vCPUs (AMD EPYC).", "RPBE single point on a slab in our DFT code, with a search for lower electronic states, 2 runs (64 to 70 atoms): 29 to 105 s each on 16 vCPUs (AMD EPYC).", "searches for saddles and their ends with a learned potential, and not DFT (70 atoms): 20 s on one shared H100.", "rev-vdW-DF2 force constants of an adsorbate by finite differences in our DFT code (70 atoms): 777 s on 16 vCPUs (AMD EPYC)."]}